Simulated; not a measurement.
{"formula": "BiFe2SnO6", "space_group": "P1", "property": "Bader charges", "method": {"name": "r²SCAN+U (U = 2.5 eV on Fe), with Bader's analysis of the density", "program": "our DFT code", "known_error": "In our tests on over 100 crystals, our DFT code's and VASP's mean charges of an element differed by 0.01 e in the median, and by about 0.3 e at most, in perchlorates, where our DFT code's match a calculation with all the electrons."}, "notes": ["Sites are numbered by element in the order of the structure's list, and are given only where an element's atoms differ by 0.05 e or more.", "A Bader charge is not an oxidation state: in a salt it's usually smaller, and in an alloy it also counts how the atoms share the space.", "Our own script averages the atoms' charges, and gives any maximum of the density on a bond between two like atoms of a non-metal or metalloid to those atoms.", "The values leave out spin–orbit coupling.", "The remaining notes are on the crystal's structure and ground state.", "In our tests on oxides, the gap in r²SCAN with a U missed measured ones by 0.5 eV on average, and was about as often too wide as too narrow.", "r²SCAN+U can choose the wrong magnetic order, or give one to a crystal that really has none."], "structure": {"cell": {"a": 5.4, "b": 5.399, "c": 5.748, "alpha": 91.05, "beta": 117.03, "gamma": 119.78}, "sites": [["Bi", "1a", 0, 0, 0], ["Fe", "1a", 0.5465, 0.2703, 0.8335], ["Fe", "1a", 0.564, 0.7837, 0.3548], ["Sn", "1a", 0.9659, 0.4855, 0.4596], ["O", "1a", 0.0511, 0.1856, 0.6374], ["O", "1a", 0.0881, 0.4507, 0.1671], ["O", "1a", 0.4418, 0.8814, 0.6422], ["O", "1a", 0.5147, 0.0705, 0.1699], ["O", "1a", 0.7046, 0.6319, 0.158], ["O", "1a", 0.7516, 0.5787, 0.6364]], "relaxed_in": "r²SCAN+U (U = 2.5 eV on Fe)", "starting_structure": "a calculated one from the Alexandria database"}, "values": {"mean_charges_e": {"Bi": 1.99, "Fe": 1.67, "Sn": 2.51, "O": -1.31}, "charges_of_unlike_sites_e": {"Fe1": 1.46, "Fe2": 1.89}, "mean_basin_volumes_Å3": {"Bi": 17.1, "Fe": 8.9, "Sn": 10.6, "O": 12.9}}, "ground_state": {"method": "r²SCAN+U", "program": "our DFT code", "energy_above_hull_meV_per_atom": 85, "magnetic_order": "ferrimagnetic"}, "run_times": {"this_property": ["Our DFT code, r²SCAN+U single point with Bader charges (10 atoms, 7×7×7 k-mesh, spin-polarised): 55 s on 16 vCPUs (AMD EPYC)."]}}